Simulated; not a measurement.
{"formula": "Au2Zn5", "space_group": "C2/c", "property": "Bader charges", "method": {"name": "r²SCAN, with Bader's analysis of the density", "program": "our DFT code", "known_error": "In our tests on over 100 crystals, our DFT code's and VASP's mean charges of an element differed by 0.01 e in the median, and by about 0.3 e at most, in perchlorates, where our DFT code's match a calculation with all the electrons."}, "notes": ["Sites are numbered by element in the order of the structure's list, and are given only where an element's atoms differ by 0.05 e or more.", "A Bader charge is not an oxidation state: in a salt it's usually smaller, and in an alloy it also counts how the atoms share the space.", "Our own script averages the atoms' charges, and gives any maximum of the density on a bond between two like atoms of a non-metal or metalloid to those atoms.", "Electrons between the atoms, as in an electride, count as an atom's unless the density has a maximum there.", "The values leave out spin–orbit coupling."], "values": {"mean_charges_e": {"Au": -0.97, "Zn": 0.39}, "charges_of_unlike_sites_e": {"Zn1": 0.32, "Zn2": 0.35, "Zn3": 0.45}, "mean_basin_volumes_Å3": {"Au": 22.7, "Zn": 13.6}}, "structure": {"cell": {"a": 14.192, "b": 4.566, "c": 7.177, "beta": 102.51}, "sites": [["Au", "8f", 0.1231, 0.1837, 0.1007], ["Zn", "4e", 0, 0.825, 0.25], ["Zn", "8f", 0.0716, 0.3211, 0.4279], ["Zn", "8f", 0.1931, 0.3053, 0.7849]], "relaxed_in": "r²SCAN", "starting_structure": "a calculated one from the Alexandria database"}, "ground_state": {"method": "r²SCAN", "program": "our DFT code", "energy_above_hull_meV_per_atom": 26, "magnetic_order": "none"}, "run_times": {"this_property": ["Our DFT code, r²SCAN single point with Bader charges (14 atoms, 432 k-points): 26 s on 16 vCPUs (AMD EPYC)."]}}